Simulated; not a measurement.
{"formula": "ScZr5C6", "space_group": "C2/m", "property": "optical response and colour of a metal", "method": {"name": "r²SCAN", "program": "dft", "known_error": "In our tests on 21 metals, its reflectance near 633 nm missed the measured one by 4 percentage points in the median, but by 19 to 28 in copper, TiN and AuAl₂, and in an earlier test by 38 in VN."}, "notes": ["The spectrum is that of independent particles, without local fields or spin–orbit coupling. The free electrons' damping isn't calculated, but taken as 0.1 eV. The transitions between bands are smeared by 0.1 eV, and their lifetimes, which would smooth peaks and dips, are left out.", "A reflectance is a flat surface's at normal incidence, and the colour is that of its mirror reflection in daylight. They and ε are means over polarisations. The film is free-standing and has that mean ε, and the sunlight is AM1.5G. The sphere is far smaller than the wavelength, and a value for a range is a mean over photon energy.", "The lowest plasmon is taken as the first energy at which ε₁ rises through zero with an ε₂ under 2, or under 5 if that zero is sharp. The strongest peak of energy loss can lie far higher. Over 8 eV ε₁ often grazes zero, so the plasmon can be many eV wide, and another zero could have counted. Its energy hasn't been tested against measurement."], "values": {"unscreened_plasma_energy_of_free_electrons_eV": 4.37, "least_unscreened_plasma_energy_over_polarisations_eV": 4.31, "polarisation_of_plasmon_and_onset": "none, as they are those of the mean ε", "lowest_plasmon_eV": 15.78, "interband_onset_eV": null, "reflectance_percent": {"450 nm": 37, "550 nm": 44, "633 nm": 48, "650 nm": 49}, "permittivity_at_633_nm": {"ε1": -1.0, "ε2": 13}, "interband_ε2": {"0.5 eV": 27, "0.75 eV": 29, "1 eV": 27, "1.25 eV": 24, "1.5 eV": 17, "2 eV": 13, "3 eV": 8.9, "5 eV": 8.2}, "plasmonic_quality_−ε1/ε2_at_633_nm": 0.08, "colour_CIELAB": {"L*": 72, "a*": 1, "b*": 8, "C*": 8}, "sunlight_absorbed_by_an_opaque_piece_percent": 47, "daylight_through_a_10_nm_film_percent": 37, "width_of_hyperbolic_range_eV": 0.0, "absorption_of_a_small_sphere_in_water_um2_per_um3": {"400 to 700 nm": 21, "700 to 1350 nm": 7.2}, "mean_interband_ε2_from_800_to_2500_nm": 25}, "structure": {"cell": {"a": 5.763, "b": 9.979, "c": 5.761, "beta": 109.49}, "sites": [["Sc", "2a", 0, 0, 0], ["Zr", "2d", 0, 0.5, 0.5], ["Zr", "4g", 0, 0.3331, 0], ["Zr", "4h", 0, 0.1661, 0.5], ["C", "4i", 0.2521, 0, 0.7483], ["C", "8j", 0.2484, 0.3321, 0.7491]], "relaxed_in": "r²SCAN", "starting_structure": "a calculated one from the Alexandria database"}, "ground_state": {"method": "r²SCAN", "program": "dft", "energy_above_hull_meV_per_atom": 28, "magnetic_order": "none"}, "notes_on_the_results": {"notes": ["The free electrons' plasma energy is 4.37 eV (4.5 at 19° from c, 4.4 at 38° from a and 4.3 along b). The mean ε₁ first rises through zero at 2.25 eV, but with an ε₂ of 11 that is too damped to count as a plasmon. The lowest zero that is sharp, or has little loss, is the plasmon at 15.78 eV.", "The mean ε₂ of the transitions between bands is already over 1 at 0.3 eV, the lowest energy that is looked at, so no onset is given. A clear window, in which it stays under 1 just above the plasmon, is looked for only where the plasmon lies under 5 eV.", "The absorption of a small sphere of it in water has no strong, clear peak between 0.5 and 5 eV. The sphere's plasmon needs ε₁ near −3.5 and a small ε₂.", "From 2.15 eV to 2.37 eV, ε₁ is negative for one polarisation and positive for another. But to count as hyperbolic it has to be larger in size than ε₂ in both, and no such range is 0.05 eV wide. Within that stretch it comes nearest at 2.29 eV, where ε is −0.41 + 11i at 55° from a and 0.42 + 11i at 35° from c."]}, "run_times": {"this_property": ["r²SCAN single point with independent-particle optics (12 atoms, 448 k-points, 128 bands, k·p interpolation between the k-points): 50 s on 16 vCPUs (AMD EPYC)."]}}